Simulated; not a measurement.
{"material": "amorphous Al₇₈P₂₂ oxide", "nominal_atomic_percent": {"Al": 28.68, "O": 63.24, "P": 8.09}, "how_its_cells_were_made": "The learned potential PET-MAD-S 1.6 cooled 6 melts of about 99 atoms (starting temperature 3300 to 4200 K) at 73 to 93 K/ps, with its pressure corrected to DFT's, to 45% of their starting temperature, and then to 300 K in a few ps. VASP, in r²SCAN+rVV10 without spin, then relaxed each glass's atoms and volume at 0 K. Springs kept the hot anions from pairing. So fast a quench leaves more disorder than a real glass has, and the composition may really crystallise or unmix.", "cell": "Number 1 of 6. One cell's values scatter about the glass's.", "atoms_in_the_cell": {"Al": 28, "O": 62, "P": 8}, "structure": {"method": "A learned potential's quench, last relaxed in r²SCAN+rVV10 by our DFT code.", "cubic_cell_side_angstrom": 10.424, "positions_angstrom": {"Al": [[6.3, 4.83, 8.5], [3.26, 1.12, 2.94], [7.75, 10.13, 6.23], [0.07, 2.83, 5.02], [6.48, 5.44, 4.25], [9.17, 7.57, 0.13], [9.32, 2.68, 10.07], [0.28, 5.09, 0.76], [9.13, 6.86, 5.9], [5.27, 5.06, 1.07], [10.06, 1.52, 7.08], [10.09, 7.35, 3.05], [2.23, 3.89, 3.2], [9.2, 8.86, 8.04], [5.24, 7.31, 8.87], [6.02, 1.62, 1.04], [4.23, 3.12, 9.58], [6.49, 1.79, 8.62], [5.59, 0.29, 3.87], [1.63, 8.51, 9.63], [5.21, 10.03, 6.82], [3.55, 0.59, 9.06], [0.2, 1.42, 2.39], [2.71, 0.84, 5.84], [4.23, 6.67, 3.47], [1.48, 5.84, 4.83], [6.28, 7.34, 6.25], [1.23, 1.39, 9.82]], "O": [[4.87, 0.88, 2.22], [5.56, 5.7, 2.67], [3.69, 2.53, 5.85], [1.67, 1.99, 3.16], [7.98, 8.27, 6.67], [3.7, 0.36, 7.33], [2.27, 10.23, 2.15], [7.69, 2.22, 9.77], [1.45, 6.01, 10.06], [3.52, 7.09, 9.35], [7.86, 4.49, 3.39], [5.93, 5.72, 10.0], [0.13, 1.77, 0.7], [2.76, 2.15, 9.49], [7.58, 6.2, 5.42], [8.72, 6.47, 9.26], [1.32, 4.24, 1.78], [5.15, 3.31, 0.71], [8.77, 8.35, 3.56], [7.79, 8.22, 0.97], [5.08, 1.22, 9.67], [3.59, 5.67, 0.99], [9.05, 3.89, 1.22], [3.76, 0.33, 4.45], [10.37, 8.13, 6.67], [7.34, 2.34, 2.12], [2.02, 8.41, 7.95], [7.08, 10.12, 3.02], [5.89, 6.2, 7.58], [3.38, 4.62, 9.18], [9.93, 6.61, 1.42], [5.6, 8.54, 10.14], [2.08, 7.02, 5.94], [10.24, 6.4, 4.52], [9.19, 0.03, 7.32], [1.86, 9.55, 5.76], [5.53, 3.28, 8.33], [1.2, 4.11, 4.72], [7.8, 9.07, 9.14], [5.38, 4.28, 5.08], [6.91, 0.11, 0.55], [2.08, 10.25, 9.68], [10.27, 8.54, 9.53], [1.07, 1.58, 5.97], [3.86, 3.04, 3.44], [1.18, 8.2, 3.14], [2.05, 8.16, 0.86], [6.59, 0.62, 7.36], [9.57, 2.63, 3.32], [10.02, 4.38, 9.5], [6.12, 9.74, 5.34], [7.96, 4.38, 8.17], [9.25, 2.74, 6.17], [9.6, 10.42, 2.5], [3.66, 8.2, 2.78], [2.81, 5.64, 3.69], [5.32, 6.93, 4.8], [9.85, 5.67, 7.19], [8.74, 0.1, 4.81], [5.84, 1.93, 4.57], [10.4, 1.92, 8.74], [5.26, 8.44, 7.44]], "P": [[2.32, 8.7, 2.24], [8.51, 9.87, 3.45], [4.72, 2.95, 4.8], [2.97, 5.82, 10.02], [9.17, 5.23, 8.47], [1.51, 8.31, 6.54], [8.37, 3.37, 2.53], [6.98, 9.14, 0.01]]}}, "density": {"method": "The volume that VASP's r²SCAN+rVV10 gave after the learned potential's quench.", "known_error": "It was 4% from the measured density (root mean square) in 45 oxide glasses and dense films.", "g_per_cm3": 2.93}, "thermal_conductivity": {"method": "Calculated by the harmonic theory of Allen and Feldman, in r²SCAN+rVV10 without spin, by our plane-wave PAW DFT code. That relaxed the cell's atoms again at its volume, to 0.003 eV/Å, and found its force constants by perturbation theory, at 500 eV and Γ. They were interpolated to 4×4×4 wavevectors, with the long-ranged forces of the Born charges. A mode's diffusivity sums its couplings to the others by the heat flux, and we gave that sum's delta function a Gaussian's standard deviation of 1.6 meV, which is four spacings of the lower half of the modes. The modes have Bose–Einstein statistics, and the structure is frozen at every temperature. Anharmonicity, the long free paths of sound waves, any electrons' heat and a film's interfaces are left out.", "known_error": "It usually reads low, and it failed its check on films. For about 55 bulk oxide glasses at room temperature, it gave a median 0.8 of the measured value, and 0.65 to 1.1 for eight in ten. About a quarter of those were measured as diffusivities, which we multiplied by our own heat capacities. For 19 oxide and nitride films the median was 0.8 too, but that range was 0.5 to 1.6, and it predicted the changes between one laboratory's films no better than assuming none. In–Zn and In–Ga–Zn oxides read 0.45 to 0.75, and no oxide of Hf or Zr could be checked. Other temperatures are nearly unchecked, and the cold values can be much lower still, as Si₃N₄'s was at 100 K.", "at_300_k_w_per_m_k": 1.15, "along_x_y_and_z_at_300_k_w_per_m_k": [1.15, 1.19, 1.11], "by_temperature_w_per_m_k": {"100 K": 0.487, "150 K": 0.733, "200 K": 0.917, "250 K": 1.05, "300 K": 1.15, "400 K": 1.28, "500 K": 1.35, "600 K": 1.4}}, "dielectric_response": {"method": "Perturbation theory in r²SCAN+rVV10 by our DFT code, on a shifted 2×2×2 mesh, with the ions' part from the harmonic modes at Γ. One soft mode can dominate that part in a cell.", "known_error": "These weren't themselves checked against measurements. In 356 oxide cells both constants were a median 2% above those of a method in VASP, whose static constant erred by about 25% against measured oxides. That one was 1.6 to 1.8 times too high for five of nine films with much La or Zr, and only 0.4 to 0.6 of the four highest measured constants, those of Nb₂O₅, SrTa₂O₆, LaLuO₃ and a bismuth borate.", "electronic_dielectric_constant": 2.6, "static_dielectric_constant": 6.89, "mean_born_charges_e": {"Al": 2.79, "O": -1.71, "P": 3.49}}, "run_times": ["r²SCAN+rVV10 relaxation, perturbation theory with a field and Allen–Feldman sums in our DFT code (98 atoms): 421 s on 16 vCPUs (AMD EPYC)."]}